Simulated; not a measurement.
{"formula": "MgSiO3", "space_group": "Pnma", "property": "point defect", "of": {"defect": "Mn on Mg's site"}, "method": {"name": "r²SCAN supercell at one k-point, searched from several starting structures in PBEsol, corrected for its size, and set against HSE06's band edges", "program": "VASP 6.6.1, with our DFT code for the band edges and the permittivity, and pydefect 0.10.1 for the correction", "known_error": "Twenty-nine levels of Ti to Cu, nearly all in tetrahedral semiconductors, were 0.2 eV from measured ones on average, but both in gaps of over 3.5 eV were 0.8 too high; formation energies were 0.5 eV off for Schottky and Frenkel pairs, nearly all in halides, and a like calculation of neutral oxygen vacancies was 0.8 eV off."}, "notes": ["Charges from +3 to −1 were calculated, in a supercell of 80 atoms whose images lie 9.5 Å apart. There, at one mean-value k-point, away from Γ, VASP relaxed 31 defect structures with PBEsol, and then, with r²SCAN, the best at each charge that the defect held. A relaxation stops, often at its first step in the second functional, once it is predicted to gain under 4 meV more in the first or 8 meV in the second, and that gain is counted. One that runs out of steps may have up to 50 meV left. The size correction (after Kumagai and Oba) uses a static permittivity of 13 to 24 by axis.", "The remaining notes are on the crystal's structure and ground state.", "The measured crystal that matches it was made under high pressure, and may be only metastable at normal pressure.", "A real form can lie above another if it is made at high pressure or temperature. DFT can also misrank two forms, as r²SCAN puts rutile above anatase, and hcp Co above bcc.", "The gap in r²SCAN is typically 20 to 30% too narrow, by our tests."], "caution": "Some of these results are doubtful; see the notes after them.", "values": {"host_band_gap_eV": 7.93, "stable_charges": [3, 2, 1, 0], "transition_levels": [{"charges": "+3/+2", "above_valence_band_eV": 0.2, "below_conduction_band_eV": 7.74}, {"charges": "+2/+1", "above_valence_band_eV": 1.75, "below_conduction_band_eV": 6.18}, {"charges": "+1/0", "above_valence_band_eV": 2.77, "below_conduction_band_eV": 5.17}], "formation_energy_with_fermi_level_at_valence_band_top_eV": {"+3": -4.46, "+2": -4.27, "+1": -2.52, "0": 0.25, "-1": 8.21}, "formation_energy_with_fermi_level_in_mid_gap_eV": 0.25, "growth_for_these_energies": {"favours_the_defect": "most", "chemical_potentials_from_elements_at_0_K_eV": {"Mn": -1.8, "Mg": -3.97}, "in_equilibrium_with": ["the phases into which the crystal would decompose, in its place", "solid SiO₂ from the Materials Project", "solid Mg₂SiO₄ from the Materials Project", "solid MgMnSi₂O₆ from the Materials Project"]}, "unpaired_electrons": {"+3": 2, "+2": 3, "+1": 4, "0": 5}, "capture_of_a_carrier": {"charge_before": 1, "captures": "electron", "zero_phonon_line_eV": 5.17, "relaxation_energy_eV": 1.68, "mean_phonon_energy_meV": 77, "huang_rhys_factor": 21.9, "classical_barrier_to_nonradiative_capture_eV": 1.81, "emission_peak_if_radiative_eV": 3.49, "emission_width_at_300_K_eV": 0.89}}, "structure": {"cell": {"a": 4.933, "b": 6.899, "c": 4.774}, "sites": [["Mg", "4c", 0.0576, 0.25, 0.4849], ["Si", "4a", 0, 0, 0], ["O", "4c", 0.466, 0.25, 0.6034], ["O", "8d", 0.2015, 0.5534, 0.6965]], "relaxed_in": "r²SCAN", "starting_structure": "a measured one from the Crystallography Open Database"}, "ground_state": {"method": "r²SCAN", "program": "our DFT code", "energy_above_hull_meV_per_atom": 201, "magnetic_order": "none"}, "notes_on_the_results": {"notes": ["Aligned by the mean electrostatic potential, HSE06's valence-band top lies 0.93 eV below r²SCAN's, and its conduction-band bottom 0.14 eV above r²SCAN's, whose gap is 6.87 eV with the supercell's settings. Unless it is said below, a deep level stays put while those edges move, so its depth changes by that edge's shift.", "No negative state was found to be stable in the gap (though the crossing (0/−1) lies only 0.02 eV inside the conduction band).", "At a charge of +3, with two unpaired electrons and 78% of the atoms' spin on one Mn, it has 7 O at 1.93 to 2.10 Å, where Mg had 8 O at 2.02 to 2.43 Å (of which 1 O is now 2.63 Å away). At a charge of +2, with three unpaired electrons and 93% of the atoms' spin on one Mn, it has 6 O at 1.90 to 2.17 Å, where Mg had 8 O at 2.02 to 2.43 Å (of which 2 O are now 2.51 to 2.72 Å away), and lies 0.3 Å off the site. At a charge of +1, with four unpaired electrons and 94% of the atoms' spin on one Mn, it has 8 O at 1.95 to 2.59 Å, where Mg had 8 O at 2.02 to 2.43 Å. At a charge of 0, with five unpaired electrons and 94% of the atoms' spin on one Mn, it has 8 O at 2.05 to 2.46 Å, where Mg had 8 O at 2.02 to 2.43 Å.", "These energies put the crystal 194 meV per atom above its competing phases of other formulas, so it is taken as level with them, which narrows the chemical potentials' range or fixes them.", "At a charge of +1 the defect can capture an electron from the conduction-band bottom, which frees 5.17 eV. The atoms then move, by 2.1 amu^½ Å in mass-weighted distance, and give 1.68 eV to phonons, so the emission peaks at 3.49 eV. Of that relaxation, 0.56 eV is the correction for the cell's size, mostly for the ions' polarisation beyond it. The motion and its forces are only those within the cell. By the forces that set off that motion, the phonons' mean energy is 77 meV, and so the Huang–Rhys factor is 22. That makes the band 0.85 eV wide at half its height in the cold, and 0.89 eV at 300 K. The two states' parabolas cross 1.8 eV up, which is the classical barrier to capture without light. Any error in HSE06's gap passes into these energies. Stiff modes rule the phonons' mean energy, so the Huang–Rhys factor is a lower bound. This isn't the light of a transition within Mn's own d or f shells, which wasn't calculated. In our tests in GaN, this method's emission peaks were 0.15 to 0.9 eV too low.", "Where Mn has a partly filled d or f shell, its levels are less sure, since r²SCAN misplaces such a shell. That near the valence-band top, and at so high a charge, (+3/+2) may not lie in the gap at all, given the error of the correction for the cell's size.", "O₂ is taken as no richer than at 1000 K and 1 bar, and all else is at 0 K. With the Fermi level less than 2.52 eV above the valence-band top its energy is below zero, so it would form until it had pushed the Fermi level back. No growth is in equilibrium with so unstable a crystal. Its own atoms' chemical potentials are on average 0.19 eV higher than those that are used, and one element's may be many times that, which would shift the formation energies, but not the levels.", "The level (+3/+2) lies inside r²SCAN's own valence band, and would leave the gap if it moved with that edge to HSE06's. By this method, the last hole at a charge of +3 is bound hardly more deeply, if at all, than one that traps itself in the perfect crystal, which gains 0.83 eV with its self-interaction avoided. So it may belong or pass to the host, and that charge may not be stable. Only the nearest neighbours are listed, so longer bonds may be left out. HSE06 often makes so wide a gap too narrow, by a few tenths of an eV or, in the widest, by over 2 eV, so levels may lie further from one edge or both than is given, and one just inside the true gap may be missed. The edges' error also passes into the formation energies of charged states, and of those with a shallow or localised carrier.", "The remaining notes are on the crystal's structure and ground state.", "The crystal lies 201 meV per atom above another structure of this formula, a measured one (COD 1548551) in space group P2_1/c."]}, "run_times": {"this_property": ["Our DFT code, r²SCAN single point (20 atoms, 72 k-points): 11 s on 4 vCPUs (Intel Xeon).", "Our DFT code, HSE06 single point with band energies (20 atoms, 32 k-points, bands at 1 k-point): 34 s on 16 vCPUs (Intel Xeon).", "Our DFT code, r²SCAN single point with band energies (20 atoms, 108 k-points, bands at 4 k-points): 12 s on 4 vCPUs (Intel Xeon).", "Our DFT code, r²SCAN DFPT Γ-point phonons, permittivity and Born charges with their ground state (20 atoms, 72 k-points, further k-points of its own for the field's response): 28 s on 16 vCPUs (AMD EPYC).", "pydefect, finite-size charge corrections, 31 runs: 2 s each on 4 vCPUs (Intel Xeon), summing to 62 s.", "Its runs, timed or not, include those on the perfect crystal, and any on an element, but not those behind its hull of competing phases."]}}